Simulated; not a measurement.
{"material": "amorphous SiO₂/largely crystalline HfO₂ with an oxide layer of 75% Dy and 25% Ca", "family": "dipole layers between amorphous silica and largely crystalline hafnia", "design": {"dopant": "Ca", "codopant": "Dy", "share": 75}, "added_cations_1e14_per_cm2": {"Ca": 1.81, "Dy": 5.44}, "method": "Learned potentials made this structure. NEP89 quenched the two films, and PET-MAD relaxed them, and then, with every mass set to 25 u, melted the middle of the stack at 5000 K, held it at 3200 K for 4.5 ps, cooled it to 1400 K in 9 ps and then to 100 K, and relaxed it. r²SCAN in our DFT code at 500 eV (PAW, Γ point, dipole correction) then relaxed it for up to 12 steps, towards 0.12 eV/Å. Atoms tagged 0 stayed where the potentials put them, and those tagged 2 moved as one body. The undoped stacks' and crystalline oxides' values were calculated beforehand in our DFT code, with the same PAW files. A threshold shift is the vacuum step of a blank, which is the same stack with a layer of HfO₂, less this stack's. The learned potential is poor for open 4f shells, so it melted Y in place of Dy, and only the DFT relaxation tells the two apart. There Dy is trivalent, with its 4f electrons held in the core, so their levels are left out of the gap.", "check_against_measurements": "This method missed its check: for six elements, differences between mean shifts were 0.32 V off, where 0.25 was allowed and predicting no change gives 0.44. That supports a large change's direction, and not its size. The other quantities are unchecked. No measured shift was compared for Ca. Measured with Dy alone, in other stacks: about −0.25 V from a 1 nm cap, of which an unknown share reached the interface (Van Elshocht et al., Journal of Vacuum Science and Technology B 27, 209, 2009).", "limits": "There is no silicon channel, gate metal or fixed charge, and the layer was put at the interface by hand. The potentials have no explicit long-range electrostatics. PET-MAD's energies favour large dipoles more than r²SCAN's do, so it probably exaggerates differences between layers. The slab's free faces can set its gap. The melt's height is fixed by an assumed volume for each oxide, which the added thickness mostly repeats.", "note": "This is one small glass. Its step scatters from glass to glass by 0.6 to 1.2 V, depending on the layer, so only the mean of many is a prediction. A state's shares are as our DFT code divides it among the atoms, and another division would give other shares.", "caution": "Some of these results are doubtful; see the notes after them.", "zero_of_the_shifts": "The blank only adds HfO₂ to HfO₂, which should shift nothing, yet its vacuum step lies 0.26 ± 0.05 V from that of the stack with no layer, for an unknown cause. So the zero of these shifts is unsure by about that much, and those from the blank were mostly more negative than the measured ones.", "threshold_shift_of_all_cells_V": {"mean": -0.595, "standard_error": 0.078, "cells": 128, "mean_from_the_stack_with_no_layer": -0.33}, "r2SCAN": {"vacuum_step_hafnia_less_silica_eV": 0.2, "slab_gap_eV": 3.663, "highest_filled_state_shares": {"O": 0.94, "Si": 0.0, "Hf": 0.05, "Dy": 0.0, "Ca": 0.0}, "lowest_empty_state_shares": {"O": 0.64, "Si": 0.11, "Hf": 0.01, "Dy": 0.16, "Ca": 0.07}, "threshold_shift_V": -1.84, "largest_force_left_eV_per_angstrom": 0.115, "dopants": {"Ca": {"effective_coordination_number": 4.89, "oxygen_bond_angstrom": 2.32, "share_of_its_oxygens_on_Si": 0.18, "share_of_its_oxygens_on_Hf": 0.64}, "Dy": {"effective_coordination_number": 4.49, "oxygen_bond_angstrom": 2.221, "share_of_its_oxygens_on_Si": 0.6, "share_of_its_oxygens_on_Hf": 0.25}}, "Si_O_Si_bridges": 43, "oxygens_on_one_Si": 11, "O_O_bonds": 0}, "HSE06_on_that_structure": {"vacuum_step_hafnia_less_silica_eV": 0.186, "slab_gap_eV": 4.604}, "structure_from_the_learned_potentials": {"cell_angstrom": [10.5, 10.5, 29.0], "elements": "O O Si O Si O Si O O O O Si O Si O O Si O O O O O O Si O O O O Si O O O Si Si Si O O Si O O Si O Si O O Si Si O O Si O Si Si O Si Si O O O O O O O O O O O Si O O Si Si O O Hf Hf O O O Hf Hf O O O O Hf Hf O Hf O Hf Hf O O O O O O O Hf Hf O O O O O O O O O Hf Hf O O O Hf Hf O O Hf O Hf O O O O Hf O Hf Hf O Hf Hf O O O O O Hf O Hf O O O O O O Dy O Dy O O Dy Dy Dy O Ca Ca O O O Dy O", "tags": "0000110011101101010100000011000010000101101100111010111101000110010010101112212211121221222121112122111121111221121212222122211122211222121212211111111111111111111", "positions_angstrom": [[2.664, 7.051, 7.43], [5.564, 3.476, 7.901], [6.219, 0.589, 6.931], [2.446, 10.055, 8.841], [4.508, 4.197, 11.736], [7.859, 9.885, 10.262], [6.163, 3.412, 6.401], [1.375, 8.033, 5.397], [3.611, 5.24, 14.825], [6.732, 6.569, 10.008], [10.282, 6.325, 12.07], [8.824, 4.387, 7.219], [4.707, 3.512, 10.298], [6.883, 4.093, 13.766], [7.292, 1.156, 8.043], [2.911, 3.862, 12.051], [5.41, 6.345, 5.907], [4.127, 7.254, 9.709], [6.736, 7.254, 5.598], [0.13, 10.449, 9.92], [0.376, 8.959, 7.649], [8.032, 5.595, 7.899], [9.531, 3.603, 8.459], [0.558, 3.048, 8.481], [3.46, 4.846, 8.48], [6.916, 9.828, 6.197], [4.815, 5.79, 11.699], [5.833, 0.96, 10.337], [0.179, 8.973, 6.05], [4.008, 6.889, 5.213], [3.392, 2.081, 8.502], [5.607, 4.732, 5.584], [1.827, 2.637, 11.491], [7.649, 8.38, 6.389], [3.836, 6.4, 8.357], [9.908, 4.815, 6.078], [5.872, 1.86, 5.934], [9.288, 0.12, 10.822], [5.21, 6.528, 7.506], [1.089, 8.027, 10.097], [9.379, 5.989, 13.457], [7.77, 8.082, 7.999], [5.367, 6.998, 10.775], [9.338, 6.822, 9.71], [9.162, 8.438, 5.751], [3.307, 0.58, 7.879], [7.934, 6.791, 8.942], [9.209, 0.398, 12.426], [0.922, 2.526, 12.864], [0.934, 4.253, 5.973], [5.622, 3.601, 12.768], [4.21, 3.451, 8.765], [7.288, 0.881, 9.669], [3.481, 2.072, 14.651], [0.974, 9.342, 9.101], [4.876, 5.23, 15.79], [0.987, 2.714, 5.351], [2.615, 1.224, 11.388], [1.383, 4.032, 7.502], [1.86, 5.415, 5.34], [4.829, 0.07, 7.627], [1.147, 3.04, 10.034], [8.632, 1.596, 10.258], [2.594, 0.757, 6.424], [7.766, 3.491, 6.419], [8.113, 4.944, 13.091], [0.278, 0.039, 5.544], [2.464, 6.873, 5.81], [5.646, 8.365, 11.568], [0.528, 1.597, 7.733], [10.238, 7.441, 10.889], [1.073, 1.298, 6.203], [2.253, 6.957, 20.126], [5.02, 0.665, 16.363], [8.671, 5.253, 19.626], [2.46, 8.747, 23.366], [0.99, 8.75, 21.972], [4.812, 0.034, 20.125], [8.961, 8.758, 21.765], [2.462, 1.745, 23.365], [8.746, 8.803, 19.592], [7.651, 3.463, 19.93], [7.601, 7.127, 19.744], [1.315, 10.499, 23.787], [10.416, 5.313, 14.457], [2.462, 5.243, 23.363], [10.378, 3.497, 22.25], [2.224, 10.346, 19.927], [7.715, 5.249, 23.35], [3.76, 6.996, 23.736], [5.124, 6.998, 22.26], [3.222, 1.516, 19.789], [3.758, 10.496, 23.741], [7.038, 5.256, 18.192], [10.004, 10.471, 20.043], [7.481, 10.157, 14.432], [8.961, 1.748, 21.768], [7.264, 8.835, 17.588], [0.993, 5.246, 21.967], [5.122, 10.498, 22.263], [3.35, 5.229, 19.759], [7.512, 10.429, 19.652], [4.822, 8.855, 18.266], [2.31, 3.397, 19.765], [3.707, 8.752, 21.78], [4.816, 3.898, 16.834], [10.092, 7.004, 20.138], [4.919, 3.843, 20.068], [4.319, 10.338, 13.09], [6.237, 8.749, 21.967], [5.126, 3.497, 22.26], [0.85, 3.517, 18.262], [10.138, 3.51, 20.113], [6.239, 1.746, 21.973], [9.873, 8.376, 17.888], [10.38, 6.998, 22.249], [3.333, 8.706, 19.635], [9.012, 7.001, 23.718], [6.569, 10.496, 23.785], [7.714, 8.749, 23.352], [8.965, 5.25, 21.765], [6.09, 7.205, 18.302], [1.314, 3.498, 23.787], [9.01, 0.0, 23.728], [3.711, 1.744, 21.779], [2.053, 8.461, 18.052], [3.568, 2.243, 16.638], [10.039, 1.965, 18.023], [7.716, 1.747, 23.356], [10.376, 0.0, 22.253], [3.759, 3.493, 23.736], [5.934, 0.098, 18.312], [8.788, 1.716, 19.563], [6.239, 5.249, 21.966], [6.57, 3.501, 23.781], [1.317, 6.995, 23.781], [4.812, 6.81, 19.899], [9.009, 3.499, 23.721], [0.895, 6.922, 18.562], [3.711, 5.244, 21.78], [6.187, 3.442, 18.537], [0.993, 1.749, 21.971], [6.571, 7.0, 23.78], [10.155, 10.35, 15.547], [7.247, 1.793, 18.014], [10.067, 5.218, 18.137], [7.346, 2.631, 14.322], [4.266, 10.246, 11.023], [9.577, 8.739, 11.544], [5.559, 1.044, 14.373], [6.259, 5.017, 14.924], [1.705, 3.344, 16.325], [7.673, 8.956, 12.589], [8.771, 8.754, 15.938], [9.123, 1.271, 14.335], [5.083, 6.5, 16.738], [0.742, 10.378, 17.97], [2.24, 0.621, 13.599], [8.67, 7.409, 13.979], [4.711, 1.879, 18.451], [2.238, 1.538, 17.94], [1.811, 4.202, 14.371], [2.144, 5.349, 18.134]]}, "structure_after_r2SCAN": {"cell_angstrom": [10.5, 10.5, 29.0], "elements": "O O Si O Si O Si O O O O Si O Si O O Si O O O O O O Si O O O O Si O O O Si Si Si O O Si O O Si O Si O O Si Si O O Si O Si Si O Si Si O O O O O O O O O O O Si O O Si Si O O Hf Hf O O O Hf Hf O O O O Hf Hf O Hf O Hf Hf O O O O O O O Hf Hf O O O O O O O O O Hf Hf O O O Hf Hf O O Hf O Hf O O O O Hf O Hf Hf O Hf Hf O O O O O Hf O Hf O O O O O O Dy O Dy O O Dy Dy Dy O Ca Ca O O O Dy O", "tags": "0000110011101101010100000011000010000101101100111010111101000110010010101112212211121221222121112122111121111221121212222122211122211222121212211111111111111111111", "positions_angstrom": [[2.664, 7.051, 7.43], [5.564, 3.476, 7.901], [6.219, 0.589, 6.931], [2.446, 10.055, 8.841], [4.45, 4.267, 11.705], [7.767, 9.928, 10.198], [6.163, 3.412, 6.401], [1.375, 8.033, 5.397], [3.555, 5.64, 14.489], [6.718, 6.639, 10.009], [10.341, 6.5, 12.08], [8.824, 4.387, 7.219], [4.685, 3.532, 10.296], [6.895, 4.381, 13.603], [7.292, 1.156, 8.043], [2.846, 3.924, 11.973], [5.41, 6.345, 5.907], [4.103, 7.291, 9.674], [6.736, 7.254, 5.598], [0.11, 10.478, 9.843], [0.376, 8.959, 7.649], [8.032, 5.595, 7.899], [9.531, 3.603, 8.459], [0.558, 3.048, 8.481], [3.46, 4.846, 8.48], [6.916, 9.828, 6.197], [4.772, 5.85, 11.649], [5.82, 1.073, 10.347], [0.179, 8.973, 6.05], [4.008, 6.889, 5.213], [3.392, 2.081, 8.502], [5.607, 4.732, 5.584], [1.762, 2.671, 11.499], [7.649, 8.38, 6.389], [3.836, 6.4, 8.357], [9.908, 4.815, 6.078], [5.872, 1.86, 5.934], [9.261, 0.064, 10.748], [5.21, 6.528, 7.506], [1.089, 8.062, 10.079], [9.333, 6.212, 13.396], [7.77, 8.082, 7.999], [5.334, 7.072, 10.751], [9.349, 6.782, 9.689], [9.162, 8.438, 5.751], [3.307, 0.58, 7.879], [7.931, 6.792, 8.946], [9.196, 0.402, 12.332], [0.776, 2.662, 12.818], [0.934, 4.253, 5.973], [5.61, 3.705, 12.715], [4.21, 3.451, 8.765], [7.265, 0.944, 9.67], [3.404, 2.473, 14.408], [0.976, 9.363, 9.085], [4.812, 5.736, 15.477], [0.987, 2.714, 5.351], [2.518, 1.25, 11.468], [1.383, 4.032, 7.502], [1.86, 5.415, 5.34], [4.829, 0.07, 7.627], [1.14, 3.052, 10.016], [8.643, 1.598, 10.22], [2.594, 0.757, 6.424], [7.766, 3.491, 6.419], [8.046, 5.281, 12.862], [0.278, 0.039, 5.544], [2.464, 6.873, 5.81], [5.558, 8.452, 11.534], [0.528, 1.597, 7.733], [10.221, 7.505, 10.831], [1.073, 1.298, 6.203], [2.062, 7.558, 19.82], [5.104, 1.26, 16.103], [8.467, 5.913, 19.312], [2.254, 9.356, 23.027], [0.784, 9.358, 21.634], [4.596, 0.58, 19.788], [8.754, 9.367, 21.426], [2.256, 2.354, 23.027], [8.548, 9.422, 19.289], [7.506, 4.094, 19.653], [7.373, 7.755, 19.429], [1.108, 11.107, 23.448], [10.286, 5.411, 14.38], [2.255, 5.852, 23.025], [10.172, 4.105, 21.912], [2.002, 10.892, 19.686], [7.508, 5.857, 23.011], [3.553, 7.604, 23.397], [4.918, 7.606, 21.921], [3.037, 2.016, 19.437], [3.552, 11.105, 23.402], [6.885, 5.87, 17.876], [9.816, 11.084, 19.701], [7.43, 10.48, 14.225], [8.755, 2.356, 21.429], [7.179, 9.437, 17.312], [0.787, 5.854, 21.628], [4.916, 11.106, 21.924], [3.171, 5.816, 19.422], [7.333, 11.056, 19.397], [4.697, 9.46, 17.909], [2.166, 3.899, 19.232], [3.5, 9.36, 21.441], [4.68, 4.533, 16.629], [9.876, 7.617, 19.813], [4.744, 4.487, 19.751], [4.397, 10.564, 13.074], [6.03, 9.357, 21.628], [4.919, 4.105, 21.921], [0.609, 4.246, 17.929], [9.984, 4.168, 19.755], [6.032, 2.354, 21.635], [9.747, 9.003, 17.616], [10.173, 7.606, 21.91], [3.178, 9.298, 19.287], [8.805, 7.609, 23.379], [6.362, 11.104, 23.446], [7.507, 9.357, 23.013], [8.758, 5.858, 21.426], [5.932, 7.813, 17.92], [1.108, 4.106, 23.448], [8.803, 0.609, 23.39], [3.504, 2.353, 21.441], [1.927, 9.037, 17.701], [3.561, 2.742, 16.383], [10.001, 2.558, 17.72], [7.51, 2.355, 23.017], [10.17, 0.609, 21.914], [3.552, 4.101, 23.397], [5.821, 0.692, 18.038], [8.659, 2.339, 19.235], [6.032, 5.857, 21.627], [6.363, 4.109, 23.442], [1.11, 7.603, 23.442], [4.591, 7.385, 19.452], [8.803, 4.108, 23.382], [0.731, 7.56, 18.272], [3.504, 5.852, 21.441], [6.061, 4.051, 18.273], [0.786, 2.357, 21.632], [6.364, 7.608, 23.441], [10.21, 10.825, 15.253], [7.174, 2.417, 17.733], [9.846, 5.9, 17.787], [7.496, 2.979, 14.143], [4.24, 10.364, 11.055], [9.467, 8.802, 11.37], [5.676, 1.446, 14.136], [6.207, 5.342, 14.676], [1.704, 3.779, 16.17], [7.568, 9.123, 12.549], [8.723, 9.279, 15.692], [9.337, 1.738, 13.94], [5.079, 7.13, 16.223], [0.596, 10.955, 17.673], [2.322, 0.707, 13.787], [8.686, 7.668, 13.898], [4.655, 2.484, 18.215], [2.439, 1.597, 17.455], [1.787, 4.478, 14.183], [1.946, 5.992, 17.793]]}, "notes_on_the_results": {"known_limit": "Where our DFT code holds a lanthanide's 4f shell in the core, it uses pslibrary's PAW files with an added f projector. That projector was set by agreement with VASP, so a repeat in VASP isn't wholly independent. "}, "run_times": ["melt and quench of 2 cells with the learned potential PET-MAD, 64 runs (163 atoms): 2,611 to 8,496 s each on 4 vCPUs (AMD EPYC, Intel Xeon).", "r²SCAN relaxation in our DFT code, 128 runs (163 atoms): 133 to 1,072 s each on 16 vCPUs (AMD EPYC, Intel Xeon).", "HSE06 single point in our DFT code, 4 runs (163 atoms): 507 to 1,267 s each on 16 vCPUs (AMD EPYC, Intel Xeon)."]}